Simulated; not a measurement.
{"formula": "Ba3Rh2Au2", "space_group": "C2/m", "property": "electric field gradients and quadrupole couplings", "method": {"name": "r²SCAN", "program": "dft", "known_error": "These runs use the DFT code's usual PAW data, as the ground state did."}, "notes": ["The gradients are for atoms at rest. Vzz is the tensor's principal value of largest size. A coupling is the size of eQVzz/h, for the isotope's tabulated quadrupole moment Q (Stone, IAEA, INDC(NDS)-0833, 2021). A site's number counts its element's sites in the structure's order.", "Spin–orbit coupling is left out, which can move the gradients at and beside Au. In our tests it moved some heavy elements' by next to nothing, and Bi's in Bi₂Se₃ by over half.", "The gradients are those of the magnetic state, whose order, uneven filling of the orbitals or slight distortion can give a site a gradient or an asymmetry that the structure's symmetry forbids. Where it makes a site's atoms differ, the largest is given. An NQR line leaves out the hyperfine field of that order, which would split it."], "caution": "Some of these results are doubtful; see the notes after them.", "structure": {"cell": {"a": 11.98, "b": 4.454, "c": 8.702, "beta": 115.21}, "sites": [["Ba", "2a", 0, 0, 0], ["Ba", "4i", 0.1835, 0, 0.6525], ["Rh", "4i", 0.2913, 0, 0.0508], ["Au", "4i", 0.4766, 0, 0.6774]], "relaxed_in": "r²SCAN", "starting_structure": "a guess, made by putting other elements into another crystal's structure, and relaxing or resizing it with learned potentials"}, "values": {"sites": {"Ba1": {"Vzz_1e21_V_per_m2": 10.5, "asymmetry": 0.91, "isotope": "137Ba", "quadrupole_coupling_size_MHz": 60.2, "highest_NQR_line_MHz": 34.0}, "Ba2": {"Vzz_1e21_V_per_m2": 3.16, "asymmetry": 0.44, "isotope": "137Ba", "quadrupole_coupling_size_MHz": 18.0, "highest_NQR_line_MHz": 9.31}, "Rh": {"Vzz_1e21_V_per_m2": 6.43, "asymmetry": 0.55}, "Au": {"Vzz_1e21_V_per_m2": -25.0, "asymmetry": 0.3, "Vzz_axis": "towards a neighbouring Rh", "isotope": "197Au", "quadrupole_coupling_size_MHz": 330, "highest_NQR_line_MHz": 168}}}, "ground_state": {"method": "r²SCAN", "program": "dft", "energy_above_hull_meV_per_atom": null, "magnetic_order": "antiferromagnetic", "kind_of_order_is_decided_in_this_method": false}, "notes_on_the_results": {"notes": ["By Löwdin's projections in the DFT code, Au's d orbitals hold 9.72 electrons, and dxy + dx²−y² − (dxz + dyz)/2 − dz² is +0.02, with z along the axis of Vzz. These counts move charge from anions to cations, so they compare only between sites with like neighbours, and to about 0.03 electron. A positive imbalance makes Vzz more positive, but uneven p orbitals, which aren't counted, often outweigh it.", "The gradient at Au is less sure than the known error says. Those of linear gold(I) were 11 to 38% too small, and those of square-planar gold(III) up to 1.9 mm/s off, most of all where the measured one is near zero.", "At Ba1, Ba2 and Rh, a coarser mesh of k-points may change the gradient by up to a quarter, or by 0.04 × 10²¹ V/m² where it is small.", "Where the asymmetry is near 1, Vzz's sign and axis say little.", "The remaining notes are on the crystal's structure and ground state.", "The magnetic order is undecided, since the lowest states are too close to rank with confidence. DFT often gives a metal weak moments that the real one lacks, so this one's may not be real.", "We don't give the energy above the hull, which is in doubt."]}, "run_times": {"this_property": ["r²SCAN single point with electric field gradients (14 atoms, 480 k-points, spin-polarised): 1.9 min on 16 vCPUs (Intel Xeon).", "r²SCAN single point with electric field gradients on a coarser k-mesh as a check (14 atoms, 240 k-points, spin-polarised): 1.7 min on 16 vCPUs (Intel Xeon).", "r²SCAN single point (14 atoms, 240 k-points, spin-polarised): 60 s on 16 vCPUs (AMD EPYC).", "Together these used 73 vCPU-minutes."]}}